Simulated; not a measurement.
{"formula": "PbHgBr4", "space_group": "C2/m", "property": "effective masses", "method": {"name": "r²SCAN+rVV10 without spin–orbit coupling or phonons, as the bare bands' conductivity masses, averaged over each edge's carriers at 300 K", "program": "The DFT code and BoltzTraP2 26.3.1", "known_error": "In our tests against HSE06 with spin–orbit coupling, r²SCAN's mean masses were 8% off for the electrons of 12 semiconductors and 13% off for the holes of nine, which were mostly too light."}, "notes": ["The layers lie in the bc plane.", "A carrier's mass is the harmonic mean over directions.", "The distance to the next band is the least at one k-point, among the states within 0.1 eV of the edge.", "Spin–orbit coupling on its heavy atoms can change the masses markedly.", "Coordinates of k are in the reciprocal axes of the conventional cell."], "caution": "The crystal's structure or ground state is in some doubt; see the notes after the results.", "structure": {"cell": {"a": 14.442, "b": 4.208, "c": 7.342, "beta": 119.67}, "sites": [["Pb", "2a", 0, 0, 0], ["Hg", "2d", 0, 0.5, 0.5], ["Br", "4i", 0.1288, 0, 0.7763], ["Br", "4i", 0.3691, 0, 0.6801]], "relaxed_in": "r²SCAN+rVV10", "starting_structure": "a calculated one, made by putting other elements into a structure from the Materials Project or the Crystallography Open Database and relaxing it with the learned potential PET-OMat"}, "values": {"electron_mass_mₑ": 0.55, "electron_masses_by_direction_mₑ": {"along b": 0.4, "at 9° from the normal to the ab plane": 0.51, "at 9° from a": 0.98}, "electron_mass_within_layers_mₑ": 0.49, "electron_density_of_states_mass_mₑ": 0.58, "effective_density_of_conduction_states_at_300_K_per_cm3": 1.1e+19, "conduction_bottom_at": "Γ", "distance_to_the_next_conduction_band_eV": 1.54, "hole_mass_mₑ": 1.4, "hole_masses_by_direction_mₑ": {"normal to the ab plane": 0.9, "along b": 1.7, "along a": 2.0}, "hole_mass_within_layers_mₑ": 1.3, "hole_density_of_states_mass_mₑ": 1.5, "effective_density_of_valence_states_at_300_K_per_cm3": 4.8e+19, "valence_top_at": "zone-boundary point k = (0, 0, 0.5)", "distance_to_the_next_valence_band_eV": 0.36}, "ground_state": {"method": "r²SCAN+rVV10", "program": "dft", "energy_above_hull_meV_per_atom": 46, "magnetic_order": "none"}, "notes_on_the_results": {"notes": ["The remaining notes are on the crystal's structure and ground state.", "Spin–orbit coupling narrows the gap in r²SCAN+rVV10 little, if at all. In our tests on such compounds of Pb, Bi or Po, that gap was typically 20 to 30% narrower than HSE06's, which may itself be too wide."]}, "run_times": {"this_property": ["r²SCAN+rVV10 single point with band energies (6 atoms, 48 k-points, bands at 85 k-points): 19 s on 4 vCPUs (Intel Xeon).", "r²SCAN+rVV10 single point with band energies, 4 runs (6 atoms, 48 k-points): from 6 s (bands at 293 k-points) to 10 s (bands at 320 k-points) on 16 vCPUs, summing to 33 s.", "BoltzTraP2, band interpolation and Boltzmann transport (6 atoms, 4 bands, 600 irreducible k-points): 10 s on 4 vCPUs (AMD EPYC).", "Together these used 11 vCPU-minutes."]}}